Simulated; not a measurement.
{"material": "amorphous SiO₂/largely crystalline HfO₂ with an oxide layer of 75% Pa and 25% Ga", "family": "dipole layers between amorphous silica and largely crystalline hafnia", "design": {"dopant": "Pa", "codopant": "Ga", "share": 25}, "added_cations_1e14_per_cm2": {"Ga": 1.81, "Pa": 5.44}, "method": "Learned potentials made this structure. NEP89 quenched the two films, and PET-MAD relaxed them, and then, with every mass set to 25 u, melted the middle of the stack at 5000 K, held it at 3200 K for 4.5 ps, cooled it to 1400 K in 9 ps and then to 100 K, and relaxed it. r²SCAN at 500 eV (PAW, Γ point, dipole correction) then relaxed it for up to 12 steps, towards 0.12 eV/Å. Atoms tagged 0 stayed where the potentials put them, and those tagged 2 moved as one body. The undoped stacks' and crystalline oxides' values were calculated beforehand in the DFT code, with the same PAW files. A threshold shift is the vacuum step of a blank, which is the same stack with a layer of HfO₂, less this stack's.", "check_against_measurements": "This method missed its check: for six elements, differences between mean shifts were 0.32 V off, where 0.25 was allowed and predicting no change gives 0.44. That supports a large change's direction, and not its size. The other quantities are unchecked. No measured shift was compared for Ga. No measured shift was compared for Pa.", "limits": "There is no silicon channel, gate metal or fixed charge, and the layer was put at the interface by hand. The potentials have no explicit long-range electrostatics. PET-MAD's energies favour large dipoles more than r²SCAN's do, so it probably exaggerates differences between layers. The slab's free faces can set its gap. The melt's height is fixed by an assumed volume for each oxide, which the added thickness mostly repeats.", "note": "This is one small glass. Its step scatters from glass to glass by 0.6 to 1.2 V, depending on the layer, so only the mean of many is a prediction. A state's shares are as the DFT code divides it among the atoms, and another division would give other shares.", "zero_of_the_shifts": "The blank only adds HfO₂ to HfO₂, which should shift nothing, yet its vacuum step lies 0.26 ± 0.05 V from that of the stack with no layer, for an unknown cause. So the zero of these shifts is unsure by about that much, and those from the blank were mostly more negative than the measured ones. This layer's mean shift is negative from the blank and positive from the stack with no layer, so the calculation doesn't show which way it moves a threshold.", "threshold_shift_of_all_cells_V": {"mean": -0.136, "standard_error": 0.065, "cells": 128, "mean_from_the_stack_with_no_layer": 0.129}, "r2SCAN": {"vacuum_step_hafnia_less_silica_eV": -1.618, "slab_gap_eV": 2.491, "highest_filled_state_shares": {"O": 0.93, "Si": 0.0, "Hf": 0.05, "Pa": 0.01, "Ga": 0.0}, "lowest_empty_state_shares": {"O": 0.09, "Si": 0.0, "Hf": 0.0, "Pa": 0.91, "Ga": 0.0}, "threshold_shift_V": 0.266, "largest_force_left_eV_per_angstrom": 0.5, "dopants": {"Ga": {"effective_coordination_number": 3.95, "oxygen_bond_angstrom": 1.833, "share_of_its_oxygens_on_Si": 0.29, "share_of_its_oxygens_on_Hf": 0.43}, "Pa": {"effective_coordination_number": 4.93, "oxygen_bond_angstrom": 2.158, "share_of_its_oxygens_on_Si": 0.3, "share_of_its_oxygens_on_Hf": 0.74}}, "Si_O_Si_bridges": 41, "oxygens_on_one_Si": 14, "O_O_bonds": 0}, "structure_from_the_learned_potentials": {"cell_angstrom": [10.5, 10.5, 29.0], "elements": "O O O O Si O O Si O Si O Si O O O O O Si Si O O Si Si Si O Si O O O Si O O O Si Si O O O Si O Si O O Si O Si O O Si O O O O O Si O O O O O O Si O Si Si O O O Si O O Si O O Hf O O O O O Hf O Hf Hf O O O Hf Hf O Hf Hf O O Hf Hf O O O O O O O O O Hf O O Hf Hf O O O O O O O Hf O O O Hf Hf Hf O Hf Hf O O O Hf O O O Hf O O O Hf O Hf O Hf O Pa O O Pa O O O O O O O O Pa Pa O O O O O Pa O Pa O Ga Ga O", "tags": "11101010110011101010101001111111010100000111000000000001100111001111000111221212221211212222211111112212122121221211212111211122221221122111212211111111111111111111111111", "positions_angstrom": [[0.891, 6.513, 13.451], [3.984, 7.04, 10.071], [7.4, 2.26, 12.627], [5.884, 2.443, 5.356], [0.027, 6.717, 14.867], [0.564, 1.267, 5.271], [10.118, 0.595, 11.694], [8.22, 1.629, 8.157], [8.679, 5.944, 9.206], [2.592, 6.147, 9.988], [4.979, 0.571, 7.122], [3.121, 4.092, 7.539], [9.603, 8.398, 11.752], [0.312, 9.76, 9.424], [5.931, 4.568, 12.854], [8.508, 2.124, 5.117], [7.954, 8.362, 9.521], [9.2, 8.319, 5.734], [1.416, 8.67, 8.835], [8.0, 7.351, 5.128], [5.534, 0.802, 9.723], [5.835, 0.018, 8.375], [8.078, 8.327, 11.161], [1.862, 1.843, 8.634], [3.276, 1.653, 5.488], [4.182, 8.085, 8.81], [8.718, 1.418, 9.694], [2.98, 5.0, 8.9], [9.933, 5.44, 11.404], [0.746, 5.319, 12.315], [7.597, 4.2, 10.897], [1.387, 7.198, 9.593], [7.012, 6.582, 7.405], [8.449, 5.564, 10.776], [3.934, 6.487, 6.026], [2.972, 9.158, 9.03], [9.583, 1.3, 7.353], [5.411, 6.386, 5.332], [4.66, 1.943, 6.306], [0.157, 7.94, 5.084], [6.974, 6.236, 5.803], [9.416, 5.571, 14.78], [3.179, 1.881, 9.599], [0.152, 4.35, 19.239], [1.915, 0.639, 7.542], [9.534, 1.0, 5.75], [1.792, 3.168, 7.671], [2.84, 7.321, 5.167], [8.152, 7.243, 8.365], [7.395, 0.229, 7.968], [2.162, 9.77, 5.281], [4.149, 7.168, 7.468], [7.429, 4.682, 5.485], [3.195, 5.057, 6.251], [1.643, 8.293, 5.664], [6.956, 1.269, 16.471], [1.162, 0.997, 13.99], [9.048, 9.944, 5.483], [7.467, 2.858, 7.398], [7.256, 9.565, 11.72], [5.212, 2.878, 11.084], [6.529, 3.422, 11.869], [4.41, 3.12, 7.395], [1.981, 0.748, 5.897], [4.402, 1.535, 10.626], [0.66, 1.857, 9.652], [5.523, 8.95, 8.644], [3.988, 0.648, 11.895], [7.337, 3.072, 5.79], [9.196, 7.953, 7.337], [1.437, 8.235, 7.261], [10.159, 0.686, 10.093], [10.442, 0.414, 16.161], [9.928, 8.25, 14.887], [2.164, 0.584, 23.488], [0.412, 6.982, 23.912], [1.67, 4.612, 18.582], [2.168, 9.831, 21.903], [6.323, 2.537, 19.12], [5.665, 9.838, 21.9], [9.164, 0.585, 23.486], [5.665, 7.311, 22.101], [2.005, 0.753, 16.064], [5.664, 0.588, 23.484], [9.326, 4.09, 18.401], [6.283, 6.114, 15.045], [5.664, 2.061, 22.094], [5.298, 7.811, 19.134], [7.416, 8.425, 22.384], [7.415, 4.542, 23.857], [5.664, 5.837, 23.489], [0.416, 3.17, 22.386], [3.916, 4.542, 23.86], [0.83, 0.644, 19.715], [2.562, 7.974, 16.614], [3.788, 9.876, 13.445], [7.525, 8.28, 20.274], [3.418, 6.442, 15.485], [8.798, 0.345, 14.109], [0.079, 5.831, 19.967], [0.415, 4.54, 23.857], [9.165, 7.306, 22.091], [2.511, 2.113, 17.536], [7.418, 6.985, 23.911], [7.633, 0.678, 20.457], [7.416, 3.174, 22.383], [2.165, 7.303, 22.097], [9.184, 8.994, 18.34], [3.914, 8.423, 22.387], [9.38, 10.409, 19.818], [7.415, 9.792, 23.859], [0.413, 9.79, 23.854], [4.184, 4.378, 17.42], [2.165, 2.053, 22.096], [6.608, 6.141, 19.212], [3.675, 8.32, 20.309], [3.913, 6.983, 23.916], [5.38, 4.408, 18.987], [9.166, 2.056, 22.096], [8.981, 1.081, 18.208], [3.926, 3.23, 20.209], [2.248, 6.274, 19.997], [3.914, 3.174, 22.385], [2.086, 9.528, 19.57], [3.529, 0.583, 19.846], [2.341, 2.175, 19.499], [2.164, 5.834, 23.489], [5.664, 4.589, 21.902], [3.914, 1.733, 23.912], [3.916, 9.792, 23.861], [7.789, 5.31, 15.932], [7.414, 1.735, 23.909], [9.162, 9.834, 21.901], [2.153, 9.851, 17.55], [5.742, 0.736, 20.042], [9.166, 4.583, 21.9], [0.415, 1.732, 23.915], [4.106, 5.909, 19.645], [7.87, 2.622, 17.628], [1.887, 7.532, 18.567], [9.164, 5.836, 23.483], [3.58, 4.088, 14.546], [0.416, 8.42, 22.383], [2.167, 4.582, 21.904], [10.047, 2.432, 14.242], [2.247, 9.229, 15.001], [8.499, 6.688, 17.202], [4.63, 5.955, 13.789], [0.341, 8.646, 20.326], [4.495, 8.003, 13.362], [1.019, 6.525, 16.151], [4.371, 7.869, 17.458], [5.798, 9.733, 18.853], [1.012, 2.906, 15.684], [5.801, 0.025, 13.844], [7.623, 6.779, 11.51], [8.71, 6.972, 19.211], [8.68, 9.932, 16.332], [0.598, 3.862, 13.041], [6.858, 9.214, 16.117], [0.548, 3.147, 20.25], [2.143, 5.477, 11.422], [2.11, 9.287, 12.334], [0.297, 9.533, 13.094], [6.771, 4.328, 17.367], [2.543, 4.419, 16.256], [8.607, 3.248, 15.69], [7.301, 0.432, 12.895], [5.719, 0.237, 15.661], [3.919, 0.545, 15.38]]}, "structure_after_r2SCAN": {"cell_angstrom": [10.5, 10.5, 29.0], "elements": "O O O O Si O O Si O Si O Si O O O O O Si Si O O Si Si Si O Si O O O Si O O O Si Si O O O Si O Si O O Si O Si O O Si O O O O O Si O O O O O O Si O Si Si O O O Si O O Si O O Hf O O O O O Hf O Hf Hf O O O Hf Hf O Hf Hf O O Hf Hf O O O O O O O O O Hf O O Hf Hf O O O O O O O Hf O O O Hf Hf Hf O Hf Hf O O O Hf O O O Hf O O O Hf O Hf O Hf O Pa O O Pa O O O O O O O O Pa Pa O O O O O Pa O Pa O Ga Ga O", "tags": "11101010110011101010101001111111010100000111000000000001100111001111000111221212221211212222211111112212122121221211212111211122221221122111212211111111111111111111111111", "positions_angstrom": [[0.647, 6.447, 13.24], [3.961, 7.024, 10.062], [7.522, 2.034, 12.484], [5.884, 2.443, 5.356], [-0.311, 6.445, 14.619], [0.564, 1.267, 5.271], [10.061, 0.496, 11.682], [8.22, 1.629, 8.157], [8.646, 5.897, 9.154], [2.568, 6.142, 9.947], [4.979, 0.571, 7.122], [3.121, 4.092, 7.539], [9.518, 8.274, 11.605], [0.262, 9.726, 9.383], [6.315, 4.274, 13.221], [8.508, 2.124, 5.117], [7.87, 8.33, 9.487], [9.2, 8.319, 5.734], [1.392, 8.659, 8.828], [8.0, 7.351, 5.128], [5.568, 0.884, 9.705], [5.835, 0.018, 8.375], [7.982, 8.179, 11.097], [1.862, 1.843, 8.634], [3.276, 1.653, 5.488], [4.159, 8.085, 8.806], [8.732, 1.431, 9.689], [2.988, 4.987, 8.9], [9.907, 5.225, 11.22], [0.682, 5.189, 12.176], [7.518, 4.091, 10.878], [1.353, 7.167, 9.561], [7.012, 6.582, 7.405], [8.399, 5.433, 10.684], [3.934, 6.487, 6.026], [2.942, 9.144, 9.042], [9.583, 1.3, 7.353], [5.411, 6.386, 5.332], [4.66, 1.943, 6.306], [0.157, 7.94, 5.084], [6.974, 6.236, 5.803], [9.034, 5.392, 14.289], [3.202, 1.976, 9.574], [-0.102, 4.05, 18.81], [1.915, 0.639, 7.542], [9.534, 1.0, 5.75], [1.792, 3.168, 7.671], [2.84, 7.321, 5.167], [8.152, 7.243, 8.365], [7.395, 0.229, 7.968], [2.162, 9.77, 5.281], [4.149, 7.168, 7.468], [7.429, 4.682, 5.485], [3.195, 5.057, 6.251], [1.643, 8.293, 5.664], [6.737, 0.964, 16.106], [1.084, 0.744, 13.722], [9.048, 9.944, 5.483], [7.467, 2.858, 7.398], [7.071, 9.333, 11.658], [5.187, 2.83, 11.303], [6.609, 3.282, 11.97], [4.41, 3.12, 7.395], [1.981, 0.748, 5.897], [4.388, 1.552, 10.603], [0.693, 1.795, 9.694], [5.486, 8.973, 8.682], [3.85, 0.543, 11.716], [7.337, 3.072, 5.79], [9.196, 7.953, 7.337], [1.437, 8.235, 7.261], [10.144, 0.641, 10.084], [10.322, -0.004, 15.823], [9.679, 7.995, 14.71], [1.888, 0.281, 23.021], [0.135, 6.68, 23.445], [1.408, 4.266, 18.13], [1.891, 9.528, 21.436], [6.139, 2.284, 18.732], [5.388, 9.535, 21.433], [8.887, 0.282, 23.019], [5.388, 7.008, 21.634], [1.799, 0.476, 15.75], [5.388, 0.285, 23.017], [9.032, 3.794, 18.033], [5.807, 6.105, 14.866], [5.388, 1.758, 21.627], [5.042, 7.488, 18.713], [7.139, 8.122, 21.917], [7.138, 4.239, 23.39], [5.387, 5.534, 23.022], [0.139, 2.867, 21.919], [3.639, 4.239, 23.393], [0.576, 0.348, 19.24], [2.309, 7.641, 16.243], [3.664, 9.646, 13.144], [7.2, 7.862, 19.782], [3.049, 6.129, 15.021], [8.695, 0.083, 13.876], [-0.173, 5.527, 19.517], [0.138, 4.237, 23.39], [8.888, 7.003, 21.624], [2.372, 1.85, 17.134], [7.141, 6.682, 23.444], [7.374, 0.319, 19.968], [7.139, 2.872, 21.916], [1.888, 7.0, 21.63], [8.898, 8.593, 17.913], [3.637, 8.12, 21.92], [9.145, 10.057, 19.37], [7.138, 9.49, 23.392], [0.136, 9.487, 23.387], [3.876, 4.13, 16.979], [1.888, 1.75, 21.629], [6.334, 5.762, 18.692], [3.418, 8.004, 19.857], [3.636, 6.68, 23.449], [5.113, 4.089, 18.512], [8.889, 1.753, 21.629], [8.747, 0.723, 17.751], [3.675, 2.928, 19.749], [1.984, 5.953, 19.576], [3.637, 2.871, 21.918], [1.847, 9.234, 19.164], [3.261, 0.296, 19.452], [2.084, 1.88, 19.084], [1.887, 5.531, 23.022], [5.387, 4.286, 21.435], [3.637, 1.43, 23.445], [3.639, 9.489, 23.394], [7.322, 4.903, 15.227], [7.137, 1.432, 23.442], [8.885, 9.531, 21.434], [1.995, 9.52, 17.16], [5.488, 0.438, 19.605], [8.889, 4.28, 21.432], [0.138, 1.429, 23.448], [3.847, 5.59, 19.226], [7.656, 2.343, 17.208], [1.637, 7.208, 18.144], [8.888, 5.533, 23.016], [3.459, 3.883, 14.138], [0.139, 8.117, 21.916], [1.89, 4.279, 21.437], [9.904, 2.121, 13.805], [1.983, 8.892, 14.587], [8.141, 6.173, 16.714], [4.41, 5.727, 13.47], [0.079, 8.364, 19.869], [4.322, 7.75, 13.047], [0.696, 6.104, 15.853], [4.11, 7.51, 17.029], [5.452, 9.43, 18.418], [0.78, 2.584, 15.376], [5.616, -0.129, 13.588], [7.564, 6.625, 11.445], [8.394, 6.577, 18.656], [8.476, 9.653, 15.993], [0.595, 3.773, 12.956], [6.644, 8.874, 15.765], [0.275, 2.836, 19.808], [2.129, 5.438, 11.383], [2.01, 9.08, 11.984], [0.303, 9.206, 12.967], [6.464, 3.941, 16.775], [2.249, 4.094, 15.83], [8.496, 2.871, 15.24], [7.179, 0.233, 12.751], [5.506, -0.167, 15.434], [3.717, 0.088, 15.127]]}, "run_times": ["melt and quench of 2 cells with the learned potential PET-MAD, 64 runs (170 atoms): 2,707 to 6,638 s each on 4 vCPUs (AMD EPYC, Intel Xeon).", "r²SCAN relaxation, 128 runs (170 atoms): 291 to 1,567 s each on 16 vCPUs (AMD EPYC, Intel Xeon).", "HSE06 single point, 4 runs (170 atoms): 476 to 1,054 s each on 16 vCPUs (AMD EPYC, Intel Xeon)."]}